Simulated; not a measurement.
{"formula": "SrLaIr4", "space_group": "F-43m", "property": "optical response and colour of a metal", "method": {"name": "r²SCAN", "program": "dft", "known_error": "In our tests on 21 metals, its reflectance near 633 nm missed the measured one by 4 percentage points in the median, but by 19 to 28 in copper, TiN and AuAl₂, and in an earlier test by 38 in VN."}, "notes": ["The spectrum is that of independent particles, without local fields or spin–orbit coupling. The free electrons' damping isn't calculated, but taken as 0.1 eV. The transitions between bands are smeared by 0.1 eV, and their lifetimes, which would smooth peaks and dips, are left out.", "A reflectance is a flat surface's at normal incidence, and the colour is that of its mirror reflection in daylight. They and ε are means over polarisations. The film is free-standing and has that mean ε, and the sunlight is AM1.5G. The sphere is far smaller than the wavelength, and a value for a range is a mean over photon energy.", "These are the figures of the magnetic order that is given, and can change much with that order. The plasma energy and colour can be far off if the moments are false. r²SCAN misplaces the f levels of La, so the transitions from or to them are unreliable.", "The lowest plasmon is taken as the first energy at which ε₁ rises through zero with an ε₂ under 2, or under 5 if that zero is sharp. The strongest peak of energy loss can lie far higher. Over 8 eV ε₁ often grazes zero, so the plasmon can be many eV wide, and another zero could have counted. Its energy hasn't been tested against measurement."], "caution": "The crystal's structure or ground state is in some doubt; see the notes after the results.", "values": {"unscreened_plasma_energy_of_free_electrons_eV": 3.13, "lowest_plasmon_eV": 12.66, "interband_onset_eV": null, "reflectance_percent": {"450 nm": 59, "550 nm": 72, "633 nm": 69, "650 nm": 69}, "permittivity_at_633_nm": {"ε1": -13, "ε2": 32}, "interband_ε2": {"0.5 eV": 55, "0.75 eV": 63, "1 eV": 51, "1.25 eV": 62, "1.5 eV": 62, "2 eV": 31, "3 eV": 11, "5 eV": 7.6}, "plasmonic_quality_−ε1/ε2_at_633_nm": 0.4, "colour_CIELAB": {"L*": 87, "a*": -3, "b*": 10, "C*": 10}, "sunlight_absorbed_by_an_opaque_piece_percent": 33, "daylight_through_a_10_nm_film_percent": 18, "absorption_of_a_small_sphere_in_water_um2_per_um3": {"400 to 700 nm": 15, "700 to 1350 nm": 2.4}, "mean_interband_ε2_from_800_to_2500_nm": 60}, "structure": {"cell": {"a": 7.701}, "sites": [["Sr", "4a", 0, 0, 0], ["La", "4c", 0.25, 0.25, 0.25], ["Ir", "16e", 0.6251, 0.6251, 0.6251]], "relaxed_in": "r²SCAN", "starting_structure": "a calculated one from the Alexandria database"}, "ground_state": {"method": "r²SCAN", "program": "dft", "energy_above_hull_meV_per_atom": 17, "magnetic_order": "ferromagnetic", "kind_of_order_is_decided_in_this_method": false}, "notes_on_the_results": {"notes": ["The mean ε₁ first rises through zero at 0.41 eV, but with an ε₂ of 72 that is too damped to count as a plasmon. The lowest zero that is sharp, or has little loss, is the plasmon at 12.66 eV.", "Up to 8 eV, the mean ε₂ of the transitions between bands has a local peak of 78 at 1.4 eV. It is already over 1 at 0.3 eV, the lowest energy that is looked at, so no onset is given. A clear window, in which it stays under 1 just above the plasmon, is looked for only where the plasmon lies under 5 eV.", "The absorption of a small sphere of it in water has no strong, clear peak between 0.5 and 5 eV, but rises to 68 μm² per μm³ by 5 eV. The sphere's plasmon needs ε₁ near −3.5 and a small ε₂.", "The remaining notes are on the crystal's structure and ground state.", "The magnetic order is undecided, since the lowest states are too close to rank with confidence. DFT often gives a metal weak moments that the real one lacks, so this one's may not be real.", "The moments vanish in a run with spin–orbit coupling, so the magnetic order that is given may exist only without it."]}, "run_times": {"this_property": ["r²SCAN single point with independent-particle optics (6 atoms, 9×9×9 k-mesh, 71 empty bands, spin-polarised): 11 min on 4 vCPUs (AMD EPYC)."]}}